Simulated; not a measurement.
{"formula": "C7H14N2O4", "space_group": "P-1", "property": "effective masses", "method": {"name": "r²SCAN+rVV10 without spin–orbit coupling or phonons, as the bare bands' conductivity masses, averaged over each edge's carriers at 300 K", "program": "The DFT code and BoltzTraP2 26.3.1"}, "notes": ["A carrier's mass is the harmonic mean over directions.", "The distance to the next band is the least at one k-point, among the states within 0.1 eV of the edge.", "A density-of-states mass gives the effective density of states at 300 K, and can lie under the conductivity mass where a band isn't parabolic.", "Values are capped at 50 mₑ. A heavier mass is only rough, and the interpolation's noise can make it far too light.", "Coordinates of k are in the reciprocal axes of the conventional cell.", "The remaining notes are on the crystal's structure and ground state.", "In a crystal of molecules, the gap in r²SCAN+rVV10 was typically 35 to 45% narrower than by G₀W₀ in our tests."], "caution": "Some of these results are doubtful; see the notes after them.", "values": {"electron_mass_mₑ": 6.3, "electron_masses_by_direction_mₑ": {"at 13° from b": 3.1, "at 14° from [101]": 6.9, "at 19° from [10−1]": "over 50"}, "electron_density_of_states_mass_mₑ": 7.2, "effective_density_of_conduction_states_at_300_K_per_cm3": 4.8e+20, "conduction_bottom_at": "zone-boundary point k = (0.5, 0.5, −0.5)", "distance_to_the_next_conduction_band_eV": 0.04, "hole_mass_mₑ": 30, "hole_masses_by_direction_mₑ": {"at 19° from c": 14, "at 4° from a": 39, "at 2° from the normal to the ac plane": "over 50"}, "hole_density_of_states_mass_mₑ": 15, "effective_density_of_valence_states_at_300_K_per_cm3": 1.5e+21, "valence_top_at": "zone-boundary point k = (0.5, 0, −0.5)", "distance_to_the_next_valence_band_eV": 0.0}, "structure": {"cell": {"a": 7.296, "b": 8.163, "c": 8.73, "alpha": 114.78, "beta": 105.09, "gamma": 94.34}, "sites": [["C", "2i", 0.0194, 0.2191, 0.3693], ["C", "2i", 0.0244, 0.7358, 0.3763], ["C", "2i", 0.168, 0.3558, 0.5041], ["C", "2i", 0.2569, 0.5164, 0.8401], ["C", "2i", 0.2785, 0.9764, 0.6462], ["C", "2i", 0.3651, 0.9516, 0.1885], ["C", "2i", 0.445, 0.9065, 0.7283], ["H", "2i", 0.0123, 0.8444, 0.7731], ["H", "2i", -0.0129, 0.1834, 0.9736], ["H", "2i", 0.0869, 0.7498, 0.2817], ["H", "2i", 0.1889, 0.1438, 0.0283], ["H", "2i", 0.2081, 0.6462, 0.8744], ["H", "2i", 0.2419, 0.4636, 0.9327], ["H", "2i", 0.2506, 0.0957, 0.7493], ["H", "2i", 0.2914, 0.4354, 0.5019], ["H", "2i", 0.2686, 0.4353, 0.2022], ["H", "2i", 0.3122, 0.014, 0.5493], ["H", "2i", 0.3724, 0.6403, 0.2871], ["H", "2i", 0.4067, 0.5362, 0.8415], ["H", "2i", 0.4152, 0.8735, 0.8296], ["H", "2i", 0.4642, 0.78, 0.6253], ["O", "2i", 0.1249, 0.2353, 0.0017], ["O", "2i", 0.2347, 0.958, 0.0638], ["O", "2i", 0.3452, 0.8377, 0.2471], ["O", "2i", 0.3681, 0.5323, 0.3082], ["N", "2i", 0.0981, 0.8359, 0.5528], ["N", "2i", 0.1375, 0.3806, 0.6609]], "relaxed_in": "r²SCAN+rVV10", "starting_structure": "a measured one from the Crystallography Open Database"}, "ground_state": {"method": "r²SCAN+rVV10", "program": "dft", "energy_above_hull_meV_per_atom": 138, "magnetic_order": "none"}, "notes_on_the_results": {"notes": ["Electrons, whose edge lies at the zone-boundary point k = (0.5, 0.5, −0.5): 3.15 mₑ at 13° from b, 6.88 at 14° from [101] and 63 at 19° from [10−1], with a harmonic mean of 6.27. Their density-of-states mass, with all bands and valleys, is 7.17 mₑ. At the edge's own wavevector, the next band lies 0.23 eV higher. Among the states within 0.1 eV of the edge, that vertical distance falls to about 0.04 eV.", "Holes, whose edge lies at the zone-boundary point k = (0.5, 0, −0.5): 14.2 mₑ at 19° from c, 39.2 at 4° from a and 360 at 2° from the normal to the ac plane, with a harmonic mean of 30.5. Their density-of-states mass, with all bands and valleys, is 15.2 mₑ. At the edge's own wavevector, the next band lies 0.14 eV lower. Among the states within 0.1 eV of the edge, that vertical distance falls to zero.", "HSE06 puts the valence top at zone-boundary point k = (0.5, −0.5, 0), so the holes' masses may differ from these.", "The remaining notes are on the crystal's structure and ground state.", "Its volume ends 6% smaller than in the measured structure from which it began. The calculation leaves out thermal and zero-point expansion."], "on_the_method": {"known_error": "We have no test on crystals of molecules or on bands as narrow as its electrons' and holes', whose masses depend strongly on the functional, and whose real carriers often hop as small polarons."}}, "run_times": {"this_property": ["r²SCAN+rVV10 single point with band energies, 4 runs (54 atoms, 36 k-points): from 16 s (bands at 71 k-points) to 37 s (bands at 320 k-points) on 16 vCPUs (AMD EPYC), summing to 1.8 min.", "BoltzTraP2, band interpolation and Boltzmann transport (54 atoms, 8 bands, 330 irreducible k-points): 4 s on 4 vCPUs (AMD EPYC).", "Together these used 29 vCPU-minutes."]}}